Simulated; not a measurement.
{"formula": "Ba3SnNb2O9", "space_group": "P-3m1", "property": "spin–orbit splittings at the band edges", "method": {"name": "r²SCAN with spin–orbit coupling", "program": "dft", "known_error": "In our tests on 11 semiconductors with no atom heavier than tellurium, r²SCAN's split-off energies were typically 5% under the measured ones (in Carrier and Wei, arXiv:cond-mat/0403409), while its gaps are usually too narrow, and its spin splittings have had only one test against measurement (Sakano et al., arXiv:1205.3005)."}, "notes": ["The bands, and so the gap, were made self-consistent with spin–orbit coupling, with no atom moved.", "The crystal has an inversion, which with time reversal keeps every level twofold, so no band's spins are split.", "The remaining notes are on the crystal's structure and ground state.", "The gap in r²SCAN is typically 20 to 30% too narrow, by our tests."], "values": {"r²SCAN_gap_without_the_coupling_eV": 1.36, "r²SCAN_gap_with_the_coupling_eV": 1.34, "valence_top_at": "A", "conduction_bottom_at": "A", "valence_spin_splitting_meV": 0, "valence_spin_splitting_coefficient_α_eV_Å": 0, "conduction_split_off_energy_eV": 0.091, "conduction_spin_splitting_meV": 0, "conduction_spin_splitting_coefficient_α_eV_Å": 0}, "structure": {"cell": {"a": 5.915, "c": 7.655}, "sites": [["Ba", "1a", 0, 0, 0], ["Ba", "2d", "1/3", "2/3", 0.3035], ["Sn", "1b", 0, 0, 0.5], ["Nb", "2d", "1/3", "2/3", 0.8342], ["O", "3e", 0.5, 0, 0], ["O", "6i", 0.1746, 0.8254, 0.7045]], "relaxed_in": "r²SCAN", "starting_structure": "a calculated one from the Alexandria database"}, "ground_state": {"method": "r²SCAN", "program": "dft", "energy_above_hull_meV_per_atom": 123, "magnetic_order": "none"}, "notes_on_the_results": {"notes": ["Without the coupling, the conduction edge at A has three levels within 177 meV. With it, the second pair of levels there lies 168 meV higher than the first, and the third 219 meV higher. That fits one threefold level which the crystal field has split, with a split-off energy of 91 meV, though the levels' orbitals weren't examined.", "Without the coupling, the valence edge isn't a threefold level that lies clear of the other bands, so it gets no split-off energy."]}, "run_times": {"this_property": ["r²SCAN+SOC single point with band energies (15 atoms, 48 k-points, with a search for the band edges over many further k-points): 11 s on 16 vCPUs (AMD EPYC)."]}}